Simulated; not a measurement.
{"formula": "BeTe", "space_group": "F-43m", "property": "the elastic constants, and the bulk, shear and Young's moduli", "method": {"name": "small strains, starting from the crystal as relaxed in rVV10", "program": "VASP 6.6.1", "run_in": "rVV10", "as_run": ["VASP strained the relaxed crystal, in rVV10."], "in_general": "The cell is strained slightly along each independent direction, its atoms are relaxed, and the elastic constants are read from the stresses, in the ground state's own method and magnetic order. The moduli are Hill's means for a dense polycrystal at 0 K. They say how a perfect crystal gives at first, and nothing of when it yields or breaks. Our DFT code, VASP or ABINIT gives the forces and stresses, and our own scripts fit the constants to them. Outside our DFT code they also relax the atoms, and they correct VASP's stress for its cutoff."}, "notes": ["VASP strained the relaxed crystal, in rVV10."], "structure": {"cell": {"a": 5.699}, "sites": [["Be", "4a", 0, 0, 0], ["Te", "4c", 0.25, 0.25, 0.25]], "relaxed_in": "rVV10", "starting_structure": "a calculated one from the Materials Project"}, "values": {"bulk_modulus_in_GPa": 56, "shear_modulus_in_GPa": 40, "Young's_modulus_in_GPa": 96}, "notes_on_the_results": {"notes": ["Elastic constants in GPa (atoms relaxed under strains of about 1%): C₁₁ = 94.8, C₁₂ = 36.7, C₄₄ = 48.8.", "A polycrystal, by Hill's mean: bulk modulus 56.1 GPa, shear modulus 39.6 GPa, Young's modulus 96.2 GPa, Poisson's ratio 0.21."]}, "run_times": {"this_calculation": ["The learned potential PET-OMat, finite-difference Hessian to precondition DFT's relaxation, 2 runs (2 atoms): 9 to 10 s each on 4 vCPUs (AMD EPYC).", "VASP, rVV10 relaxation in a fixed cell for the elastic constants, 2 runs (2 atoms, 7×7×7 k-mesh, 2 steps): 14 to 18 s each on 16 vCPUs.", "Together these used 9.8 vCPU-minutes."]}}